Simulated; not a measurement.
{"formula": "Li3SbSe3", "space_group": "R3c", "property": "band gap", "method": {"name": "HSE06, without phonons or spin–orbit coupling, but for the values that name the coupling", "program": "dft", "known_error": "In our tests on 150 semiconductors to which it gave 1 to 4 eV, HSE06 missed the measured gap by 0.3 eV on average, and was up to about 1 eV too narrow in ionic ones."}, "notes": ["HSE06's band edges were sought on its k-mesh, at points where the ground state's bands lie at or near their edges, and where its own levels pointed to a narrower gap. So a place that symmetry doesn't fix is usually taken from those bands, and is only rough.", "The change that spin–orbit coupling makes to the gap is from HSE06 made self-consistent with it.", "In our tests on 16 gaps under 4 eV, HSE06 with the coupling was 0.2 eV narrower than measured on average, and it can be 1 eV narrower in an ionic crystal.", "Coordinates of k are in the reciprocal axes of the conventional cell."], "caution": "The crystal's structure or ground state is in some doubt; see the notes after the results.", "structure": {"cell": {"a": 11.251, "c": 8.812}, "sites": [["Li", "18b", 0.0215, 0.3987, 0], ["Sb", "6a", 0, 0, 0.4504], ["Se", "18b", 0.0955, 0.5486, 0.2481]], "relaxed_in": "r²SCAN", "starting_structure": "a calculated one, made by putting other elements into a structure from the Materials Project or the Crystallography Open Database and relaxing it with the learned potential PET-OMat"}, "values": {"band_gap_eV": 2.81, "gap_type": "indirect", "valence_top_at": "near k = (0, 0.26, 0.48)", "conduction_bottom_at": "near k = (0, 0, 0.73)", "least_direct_gap_eV": 2.91, "least_direct_gap_at": "zone-boundary point k = (0.5, 0.5, 0)", "band_gap_with_spin_orbit_eV": 2.72, "least_direct_gap_with_spin_orbit_eV": 2.88}, "ground_state": {"method": "r²SCAN", "program": "dft", "energy_above_hull_meV_per_atom": 13, "band_gap_eV": 2.42, "band_gap_with_spin_orbit_eV": 2.33, "magnetic_order": "none"}, "notes_on_the_results": {"notes": ["At their nearest, the two edges' k-points lie 0.24 Å⁻¹ apart.", "The remaining notes are on the crystal's structure and ground state.", "Another structure of this formula, one built by analogy with a form of Li₃SbS₃, in space group Pna2_1, lies 11 meV per atom below the crystal."]}, "run_times": {"this_property": ["HSE06 single point with band energies, 2 runs (14 atoms): 39 s (3×3×3 k-mesh, bands at 3 k-points) and 41 s (28 k-points, bands at 5 k-points) on 16 vCPUs (Intel Xeon).", "HSE06+SOC single point with band energies (14 atoms, 3×3×3 k-mesh, bands at 3 k-points): 2.5 min on 32 vCPUs (Intel Xeon).", "Together these used 1.7 vCPU-hours."]}}